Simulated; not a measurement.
{"formula": "Hf2Ni2Bi", "space_group": "P4/mbm", "property": "orbital make-up of the electronic states", "method": {"name": "r²SCAN, with Löwdin's projections of the states", "program": "our DFT code", "known_error": "In our tests on 61 crystals, our DFT code and VASP agreed within 0.05 eV on a centre and 1 point on a share nine times in ten, but another choice of orbitals often changes a share by 10 to 60% of itself, and typically moves a centre by 0.1 eV, or by 0.3 for an early metal's d and 0.7 for a metal's p."}, "notes": ["Our DFT code projects the states on free atoms' orbitals, made orthogonal by Löwdin's method, and our own script averages over energy, so counts and shares are approximate.", "A shell's centre is the mean energy of the middle 80% of its filled states, over all its element's atoms, and its marks are the means around their 10% and 90% points. Its count includes its share of the bonds, so a formally empty shell has one too.", "Energies are from the Fermi level, and states are counted down to −12 eV, or −17 for Hf 5d, Bi 6s and Bi 6p. A shell may have gaps between its marks, so its centre is a mean and needn't be a level. Weight in a distant band can pull a mark far out, and the centre too.", "Densities of states are of both spins, and are converged to about 5%, except beside narrow peaks and in dips. Those at the Fermi level are averaged over about 0.1 eV, so beside a steep edge they take in its tail.", "The rest of the states lies in shells that aren't named, such as most elements' outer s, or in no orbital, as between the atoms. Most metals' empty p shells aren't projected on, so their neighbours' counts and shares take in part of that weight.", "These states are calculated without spin–orbit coupling, which would split Bi 6p and Hf 5d."], "values": {"filled_shells": {"Hf 5d": {"electrons_per_atom": 3.1, "centre_eV": -2.67, "lower_mark_eV": -5.8, "upper_mark_eV": -0.5}, "Ni 3d": {"electrons_per_atom": 8.9, "centre_eV": -2.25, "lower_mark_eV": -3.5, "upper_mark_eV": -1.1}, "Bi 6s": {"electrons_per_atom": 1.6, "centre_eV": -12.18, "lower_mark_eV": -12.9, "upper_mark_eV": -7.5}, "Bi 6p": {"electrons_per_atom": 3.6, "centre_eV": -4.2, "lower_mark_eV": -6.5, "upper_mark_eV": -1.1}}, "states_at_the_fermi_level_per_eV_per_atom": 0.34, "mean_states_per_eV_per_atom_in_ranges_from_the_fermi_level": {"−1.5 to 0 eV": 0.88, "−0.3 to 0 eV": 0.39, "0 to 0.3 eV": 0.33, "0 to 1.5 eV": 0.68}, "shares_at_the_fermi_level_percent": {"Hf 5d": 53, "Ni 3d": 24, "Bi 6p": 7, "Bi 6s": 2, "the rest": 15}, "states_at_the_fermi_level_per_eV_per_atom_of_its_element": {"Hf 5d": 0.45, "Ni 3d": 0.2, "Bi 6s": 0.027, "Bi 6p": 0.12}}, "structure": {"cell": {"a": 6.906, "c": 3.662}, "sites": [["Hf", "4g", 0.1617, 0.6617, 0], ["Ni", "4h", 0.3765, 0.8765, 0.5], ["Bi", "2b", 0, 0, 0.5]], "relaxed_in": "r²SCAN", "starting_structure": "a calculated one from the Alexandria database"}, "ground_state": {"method": "r²SCAN", "program": "our DFT code", "energy_above_hull_meV_per_atom": 67, "magnetic_order": "none"}, "notes_on_the_results": {"notes": ["Within 1.5 eV of the Fermi level the density of states, per eV and atom and averaged over about 0.1 eV, is highest (1.49) at the lower end of that range. Within 1.5 eV of the Fermi level it is lowest (0.30) at +0.10 eV."]}, "run_times": {"this_property": ["Our DFT code, r²SCAN single point with density of states (10 atoms, 250 k-points, 1,800-point k-mesh for the density of states): 39 s on 16 vCPUs (Intel Xeon)."]}}